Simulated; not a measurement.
{"title": "HCl breaking the last Si–Ge back bond of (*Ge)SiHF₂, on Ge(111), with one H on each top Ge atom", "sort": "cleavage of the last back bond", "process": "chemical etching, by neutral molecules or atoms in a vacuum, with no ions, light or solvent", "equation": "(*Ge)SiHF₂ + HCl(g) → *GeH + SiHClF₂(g)", "notation": "A star marks an atom that is bound to the rest of the solid, a dot a dangling bond, and (g) one molecule or atom in the gas.", "surface": "Ge(111), with one H on each top Ge atom. In place of one H, a further Si atom with H, F and F was bound to the surface.", "molecules": ["HCl, hydrogen chloride"], "series": [{"series": "A molecule breaks one of a surface atom's bonds (the proton's relay: none; the surface: Ge(111), with one H on each top Ge atom; the site: 1; the bond: to *Ge (a back bond); the atom's end groups: HF₂; the atom's bonds to the solid: 1; the added atom: Si)", "what_changes": "the etchant", "here": "HCl"}, {"series": "A molecule breaks one of a surface atom's bonds (the etchant: HCl; the proton's relay: none; the surface: Ge(111), with one H on each top Ge atom; the site: 1; the bond: to *Ge (a back bond); the atom's bonds to the solid: 1; the added atom: Si)", "what_changes": "the atom's end groups", "here": "HF₂"}], "method": {"slab": "The slab was cut from the bulk crystal, with 3 bilayers and an H-capped back. The lowest bilayer and its H are held. For this record DFT relaxed all but the 27 held atoms of the slab's 75 (Ge₅₄SiH₁₈F₂), in a periodic cell of 12.00 by 12.00 Å at 120° (1.25 nm²) that is 27.5 Å high. The cell's sides and the held atoms' places were set beforehand, with our DFT code, another plane-wave PAW code.", "dft": "Plane-wave PAW DFT in VASP 6.6.1, with a cutoff of 500 eV, a 2×2 mesh of k-points shifted from Γ by 0.5 and 0.5 of a step, Gaussian smearing of 0.01 eV and a dipole correction. Each gas is one molecule in a box, at the same cutoff. The PAW datasets are VASP's Cl_h, F_GW_new, Ge_GW, Ge_d, H_GW and Si, whose projectors are applied in real space on slabs. Of an element's two, the one with the d shell as valence is for its atoms in the bonds that the search named, those that leave, those bound to N, O or F before the step, and a gas's. Structures were converged on r²SCAN+rVV10's own forces, to 0.03 eV/Å unless a doubt says otherwise, by our optimiser, in which a learned potential only chooses the next point. Each energy is then a single point from a fresh start, with its total moment held at a whole number. Where a closed shell on a slab had orbitals that polarise easily, or a narrow gap, a start with opposed moments was tried too, and a triplet if that won, if the gap was narrow or, in r²SCAN+rVV10, if one atom had filled and empty levels close together. A molecule with a small gap was tried at other total moments. Other methods began from r²SCAN+rVV10's moments, and on a slab kept an open shell's total. The lowest state is given, and that search can miss a lower one. The values in HSE06-D3(BJ), rev-vdW-DF2 and RPBE are such single points on r²SCAN+rVV10's structures, and not those methods' own minima or saddles. RPBE has no dispersion term, so can put a state that dispersion binds, as it does a large adsorbed molecule, far too high. Short launches in RPBE start each run, seed its spins, and print the charges of r²SCAN+rVV10's orbitals, which they then hold still. Their energies and forces, of which VASP can warn, aren't used. HSE06's exact exchange is on VASP's coarser grid (PRECFOCK = Fast), which by an estimate puts about 1% of such cases off by 0.02 to 0.05 eV, or over 10% of a small value.", "search": "Paths were searched with the potential PET-MAD (PET-MAD-S 1.6, learned from r²SCAN without spin), with D3(BJ) added. From 1 choice of reacting atoms it relaxed 97 poses with the bonds half made, tried to climb from 3 of them to saddles, and drove the bonds from 10 other starts, and found 13 paths, repeats included. 2 of the lowest paths were then tried in DFT. The record gives one that runs downhill from the gas if there is one, and otherwise the lowest, preferring those without side reactions. Each saddle has a negative curvature in DFT, and was followed down on both sides. A lower path, or another reaction altogether, may exist. Any barrier between the gas and the path's start wasn't searched for in DFT. Beside those counts, a second search from 23 new starts, with another learned potential, offered DFT one further path. The lowest product was also sought by a second search, from new starts.", "clusters": "A value “on a cluster” is the slab's in HSE06-D3(BJ), plus the named method's less HSE06-D3(BJ)'s on H11ClF2Ge4Si, which is cut from each structure around the reacting atoms, with H on its 9 cut bonds. A gas is its own cluster. Those runs are PySCF's, all-electron and scalar-relativistic (X2C), with density fitting and no counterpoise correction. The functionals are in x2c-TZVPPall with added diffuse functions, and the VV10 and rVV10 terms are evaluated on densities that were converged without them. CCSD(T) is on restricted Hartree–Fock orbitals in x2c-TZVPPall, with a frozen core, and without the empty natural orbitals that MP2 and HSE06 hardly fill. MP2 adds those orbitals and the step to x2c-QZVPPall with diffuse functions, without extrapolating. Whatever the cluster leaves out, such as most of a molecule's binding by dispersion, stays the hybrid's. As a test of the cut, the change from r²SCAN+rVV10 to HSE06-D3(BJ) in the barrier differs by 0.03 eV between cluster and slab, or 2% of that value. In six steps of deposition, ωB97M-V's values on a cluster lay a mean 0.07 eV (6%) from its values on the whole slab in our DFT code, mostly binding more, and 0.19 eV (25%) for one adsorption.", "zero_point_terms": "They are harmonic, from the vibrations of 10 atoms at and around the reacting bonds, with all the others held. DFT's are from central differences of 0.03 Å, which soften the turning of an X–H, so that a free H₂'s or HF's reads up to about 200i cm⁻¹. "}, "known_errors": ["Where 17 saddles from the same search were set against experiments, mostly for small molecules on silicon and metals, r²SCAN+rVV10's energy from the gas was off by 0.38 eV on average (70% of their mean size), and too low in 16. Against seven measured activation energies of eliminations from silanes, halodisilanes and germanes in the gas, r²SCAN+rVV10 with zero-point terms was off by 0.18 eV on average (8%), and missed our mark on the changes between like reactions (0.28 eV off, or about 100% of their mean size). On those molecules ωB97M-V (7%) and CCSD(T) (5%) met our marks. The highest step of one atom's removal didn't predict the measured activation energies of eight whole etches of Si and SiO₂, and missed our mark. Three of those, all by halogens or their atoms, had a stage for which no path to a stable product was found, and the other five were off by 0.8 eV on average (about 80%). These checks, and any counts of repeated searches, are from calculations in our DFT code, another code. The quickest 26 of 28 steps that were searched afresh in both codes had the same sort of outcome, though in one a search found only a part of the path. Their r²SCAN+rVV10 barriers and other energies differed by a mean 0.018 eV (under 2%), and by at most 0.05 eV but for two reaction energies (0.13 and 0.28 eV), whose searches probably found different products. The other 2 weren't compared.", "In a random 44 steps with a whole barrier, a harder search from another seed moved that by a mean 0.04 eV (3%), and lowered no highest saddle by over 0.05 eV, but in two it found only a barrier 0.3 or 0.5 eV (5 or 48%) higher. Of eight with a partial or stray path, it lowered one by 1.05 eV (75% of those barriers' mean). Of 11 with no barrier, it gave a saddle in one. ", "Energies are electronic ones, extrapolated to no smearing, with no zero-point, thermal or entropy terms and no spin–orbit coupling. They hold for this slab and coverage, and the slab's size wasn't varied for this case."], "reacting_bonds": {"mechanism_searched": "The reacting Si atom gains Cl, and the Ge atom from which it parts gains H.", "site_and_mechanism": "directly", "bonds_to_form": ["Si72–Cl76", "Ge46–H77"], "bonds_to_break": ["Cl76–H77", "Si72–Ge46"]}, "outcome": "One saddle was found on the path.", "values": [{"quantity": "barrier", "definition": "The energy of the saddle less that of the path's start.", "eV": {"r²SCAN+rVV10": 1.21, "CCSD(T) on a cluster": 1.65, "HSE06-D3(BJ)": 1.39, "rev-vdW-DF2": 1.19, "RPBE": 1.51, "ωB97M-V on a cluster": 1.56}, "agreement": "The slab's 3 methods with dispersion span 0.20 eV, or 17% of r²SCAN+rVV10's value.", "zero_point_term_to_add_eV": {"r²SCAN+rVV10": -0.04}}, {"quantity": "saddle's energy from the gas", "definition": "The energy of the saddle less that of the reactants apart. It's negative where the saddle lies below the gas's level.", "eV": {"r²SCAN+rVV10": 1.02, "CCSD(T) on a cluster": 1.45, "HSE06-D3(BJ)": 1.16, "rev-vdW-DF2": 1.0, "RPBE": 1.53, "ωB97M-V on a cluster": 1.35}, "agreement": "The slab's 3 methods with dispersion agree on the sign, and span 0.16 eV, or 16% of r²SCAN+rVV10's value. RPBE, without dispersion, has the same sign as r²SCAN+rVV10.", "zero_point_term_to_add_eV": {"r²SCAN+rVV10": -0.01}}, {"quantity": "reverse barrier", "definition": "The energy of the saddle less that of the path's end.", "eV": {"r²SCAN+rVV10": 1.93, "CCSD(T) on a cluster": 2.34, "HSE06-D3(BJ)": 1.96, "rev-vdW-DF2": 1.79, "RPBE": 2.28, "ωB97M-V on a cluster": 2.26}, "agreement": "The slab's 3 methods with dispersion span 0.17 eV, or 9% of r²SCAN+rVV10's value.", "zero_point_term_to_add_eV": {"r²SCAN+rVV10": -0.07}}, {"quantity": "adsorption energy", "definition": "The energy of the path's start less that of the reactants apart. It's negative where the gas binds, before it reacts. Only places near the reacting sites were searched.", "eV": {"r²SCAN+rVV10": -0.19, "CCSD(T) on a cluster": -0.2, "HSE06-D3(BJ)": -0.23, "rev-vdW-DF2": -0.19, "RPBE": 0.02, "ωB97M-V on a cluster": -0.21}, "agreement": "The slab's 3 methods with dispersion agree on the sign, and span 0.04 eV, or 21% of r²SCAN+rVV10's value.", "zero_point_term_to_add_eV": {"r²SCAN+rVV10": 0.03}}, {"quantity": "reaction energy", "definition": "The energy of the products apart less that of the reactants apart. It's negative where the step releases energy. The surface after was relaxed from this path's end, and may not be in its lowest form.", "eV": {"r²SCAN+rVV10": -0.74, "CCSD(T) on a cluster": -0.68, "HSE06-D3(BJ)": -0.56, "rev-vdW-DF2": -0.62, "RPBE": -0.85, "ωB97M-V on a cluster": -0.69}, "agreement": "The slab's 3 methods with dispersion agree on the sign, and span 0.18 eV, or 24% of r²SCAN+rVV10's value. RPBE, without dispersion, has the same sign as r²SCAN+rVV10.", "zero_point_term_to_add_eV": {"r²SCAN+rVV10": 0.05}}, {"quantity": "reaction energy before anything leaves", "definition": "The energy of the path's end less that of the reactants apart.", "eV": {"r²SCAN+rVV10": -0.92, "CCSD(T) on a cluster": -0.89, "HSE06-D3(BJ)": -0.81, "rev-vdW-DF2": -0.8, "RPBE": -0.75, "ωB97M-V on a cluster": -0.91}, "agreement": "The slab's 3 methods with dispersion agree on the sign, and span 0.12 eV, or 13% of r²SCAN+rVV10's value. RPBE, without dispersion, has the same sign as r²SCAN+rVV10.", "zero_point_term_to_add_eV": {"r²SCAN+rVV10": 0.06}}, {"quantity": "desorption energy of what leaves", "definition": "The energy of the products apart less that of the path's end. It includes the surface's relaxation afterwards, and no barrier to it was searched for.", "eV": {"r²SCAN+rVV10": 0.18, "CCSD(T) on a cluster": 0.21, "HSE06-D3(BJ)": 0.25, "rev-vdW-DF2": 0.18, "RPBE": -0.1, "ωB97M-V on a cluster": 0.23}, "agreement": "The slab's 3 methods with dispersion agree on the sign, and span 0.07 eV, or 39% of r²SCAN+rVV10's value. RPBE, without dispersion, has the opposite sign to r²SCAN+rVV10.", "zero_point_term_to_add_eV": {"r²SCAN+rVV10": -0.01}}], "rate_constants": {"about": "log₁₀ of rates in s⁻¹ over one saddle at one site, by harmonic transition-state theory. Each takes its method's energies, and r²SCAN+rVV10's quantum vibrations of the atoms that the zero-point terms cover, with those under 50 cm⁻¹ raised to that. The spread is that of the methods with dispersion. It isn't the whole error, since tunnelling, other paths, anharmonic motion and the other atoms' entropy are left out. None is given where a barrier is too low for the theory, or from a molecule that the method binds by under 3kT. They haven't been checked against measurements, and aren't rates of growth or etching.", "tables": [{"of": "From the gas over the saddle. It's for a free site and an ideal gas at 1 Torr, and holds while adsorbed molecules mostly desorb again. None is given where they would mostly fill the site.", "rates": [{"celsius": 25, "log10_per_second": {"r²SCAN+rVV10": -14.7, "CCSD(T) on a cluster": -22.0, "HSE06-D3(BJ)": -17.1, "rev-vdW-DF2": -14.4, "RPBE": -23.4, "ωB97M-V on a cluster": -20.4}, "spread_in_decades": 7.6}, {"celsius": 250, "log10_per_second": {"r²SCAN+rVV10": -7.5, "CCSD(T) on a cluster": -11.6, "HSE06-D3(BJ)": -8.8, "rev-vdW-DF2": -7.3, "RPBE": -12.4, "ωB97M-V on a cluster": -10.7}, "spread_in_decades": 4.3}, {"celsius": 600, "log10_per_second": {"r²SCAN+rVV10": -3.5, "CCSD(T) on a cluster": -6.0, "HSE06-D3(BJ)": -4.3, "rev-vdW-DF2": -3.3, "RPBE": -6.4, "ωB97M-V on a cluster": -5.4}, "spread_in_decades": 2.7}]}, {"of": "From the path's start over the saddle. The molecule can desorb instead, so this doesn't rank gases by how readily they react.", "rates": [{"celsius": 25, "log10_per_second": {"r²SCAN+rVV10": -8.3, "CCSD(T) on a cluster": -15.7, "HSE06-D3(BJ)": -11.3, "rev-vdW-DF2": -8.0, "RPBE": null, "ωB97M-V on a cluster": -14.2}, "spread_in_decades": 7.7}, {"celsius": 250, "log10_per_second": {"r²SCAN+rVV10": 0.0, "CCSD(T) on a cluster": -4.2, "HSE06-D3(BJ)": -1.7, "rev-vdW-DF2": 0.2, "RPBE": null, "ωB97M-V on a cluster": -3.4}, "spread_in_decades": 4.4}]}, {"of": "Backwards from the path's end over the saddle. The molecule can desorb instead, so this doesn't rank gases by how readily they react.", "rates": [{"celsius": 25, "log10_per_second": {"r²SCAN+rVV10": -19.6, "CCSD(T) on a cluster": -26.4, "HSE06-D3(BJ)": -20.1, "rev-vdW-DF2": -17.2, "RPBE": null, "ωB97M-V on a cluster": -25.2}, "spread_in_decades": 9.2}, {"celsius": 250, "log10_per_second": {"r²SCAN+rVV10": -6.0, "CCSD(T) on a cluster": -9.9, "HSE06-D3(BJ)": -6.3, "rev-vdW-DF2": -4.6, "RPBE": null, "ωB97M-V on a cluster": -9.2}, "spread_in_decades": 5.3}, {"celsius": 600, "log10_per_second": {"r²SCAN+rVV10": null, "CCSD(T) on a cluster": null, "HSE06-D3(BJ)": 1.1, "rev-vdW-DF2": null, "RPBE": null, "ωB97M-V on a cluster": null}}]}]}, "notes": ["A separate search over sites and conformers found no product of this equation alone that lies more than 0.05 eV below this path's."], "states": {"about": "All of these are r²SCAN+rVV10's, unless a key names another method. An atom's number is its place in the cell, and a bonded neighbour is any atom within about 1.3 times the sum of the covalent radii, which at a saddle can be a mere contact. Energies count from the surface before the step, with any arriving gas far away. An imaginary wavenumber is from DFT's curvature along a direction that the optimiser's model gave, so its size is roughly a lower limit. Stiff vibrations are the harmonic ones above 1300 cm⁻¹, of the atoms around the reacting bonds alone. A slab's gap and edges are those of the whole thin slab at its k-points, surface states and underside included, so they aren't the material's own. Those points omit Γ, so they can overstate even the slab's gap, and serve only to compare states. Where a molecule has no bound empty level, its LUMO is a state of its box. The dipole is the whole cell's, and is positive where its positive end is on top. Bader's charges are left out where their basins were doubtful, and on a slab with covalent bonds between like atoms, where their signs can mislead. Hirshfeld's are on another scale, and are usually several times smaller. ", "in_order": [{"state": "the surface before the step", "is": "a minimum", "lengths_Å": {"Si72–Ge46": 2.36}, "stiff_vibrations_per_cm": [2226], "bonded_neighbours_Å": {"Ge46": "Si72 2.36, Ge39 2.44, Ge37 2.44, Ge40 2.44", "Si72": "H73 1.48, F75 1.59, F74 1.59, Ge46 2.36"}, "hirshfeld_charges_e": {"Ge46": -0.02, "Si72": 0.41}, "gap_eV": {"r²SCAN+rVV10": 1.48, "HSE06-D3(BJ)": 1.82}, "band_edges_from_the_vacuum_eV": {"r²SCAN+rVV10": {"highest_filled": -4.89, "lowest_empty": -3.41}, "HSE06-D3(BJ)": {"highest_filled": -5.07, "lowest_empty": -3.26}}, "dipole_e_Å": -0.14}, {"state": "the arriving gas", "is": "a molecule of HCl", "lengths_Å": {"Cl76–H77": 1.28}, "stiff_vibrations_per_cm": [2979], "bonded_neighbours_Å": {"Cl76": "H77 1.28", "H77": "Cl76 1.28"}, "hirshfeld_charges_e": {"Cl76": -0.11, "H77": 0.11}, "homo_lumo_gap_eV": {"r²SCAN+rVV10": 7.79, "HSE06-D3(BJ)": 8.3}}, {"state": "the path's start", "is": "a minimum", "energy_eV": -0.19, "lengths_Å": {"Si72–Cl76": 4.34, "Ge46–H77": 4.68, "Cl76–H77": 1.28, "Si72–Ge46": 2.37}, "stiff_vibrations_per_cm": [2227, 2891], "bonded_neighbours_Å": {"Ge46": "Si72 2.37, Ge39 2.44, Ge40 2.44, Ge37 2.44", "Si72": "H73 1.48, F74 1.59, F75 1.61, Ge46 2.37", "Cl76": "H77 1.28", "H77": "Cl76 1.28"}, "hirshfeld_charges_e": {"Ge46": -0.02, "Si72": 0.41, "Cl76": -0.09, "H77": 0.09}, "gap_eV": {"r²SCAN+rVV10": 1.48, "HSE06-D3(BJ)": 1.81}, "dipole_e_Å": -0.24}, {"state": "the saddle", "is": "a saddle", "energy_eV": 1.02, "lengths_Å": {"Si72–Cl76": 2.59, "Ge46–H77": 1.88, "Cl76–H77": 1.71, "Si72–Ge46": 2.69}, "angles_deg": {"H77–Cl76–Si72": 40, "Ge46–Si72–Cl76": 85, "Cl76–H77–Ge46": 163, "Si72–Ge46–H77": 39}, "imaginary_wavenumber_per_cm": 623, "stiff_vibrations_per_cm": [1379, 2325], "bonded_neighbours_Å": {"Ge46": "H77 1.88, Ge39 2.45, Ge40 2.45, Ge37 2.46, Si72 2.69", "Si72": "H73 1.46, H77 1.69, F75 1.58, F74 1.61, Cl76 2.59, Ge46 2.69", "Cl76": "Si72 2.59", "H77": "Si72 1.69, Ge46 1.88"}, "hirshfeld_charges_e": {"Ge46": 0.04, "Si72": 0.43, "Cl76": -0.17, "H77": -0.02}, "gap_eV": {"r²SCAN+rVV10": 1.49, "HSE06-D3(BJ)": 1.82}, "dipole_e_Å": -0.34}, {"state": "the path's end", "is": "a minimum", "energy_eV": -0.92, "lengths_Å": {"Si72–Cl76": 2.02, "Ge46–H77": 1.54, "Cl76–H77": 3.2, "Si72–Ge46": 4.47}, "stiff_vibrations_per_cm": [2078, 2332], "bonded_neighbours_Å": {"Ge46": "H77 1.54, Ge40 2.43, Ge39 2.44, Ge37 2.44", "Si72": "H73 1.46, F75 1.58, F74 1.58, Cl76 2.02", "Cl76": "Si72 2.02", "H77": "Ge46 1.54"}, "hirshfeld_charges_e": {"Ge46": 0.05, "Si72": 0.51, "Cl76": -0.07, "H77": -0.07}, "gap_eV": {"r²SCAN+rVV10": 1.48, "HSE06-D3(BJ)": 1.82}, "dipole_e_Å": 0.21}, {"state": "the surface after the step", "is": "a minimum", "lengths_Å": {"Ge46–H77": 1.54}, "stiff_vibrations_per_cm": [2037], "bonded_neighbours_Å": {"Ge46": "H77 1.54, Ge39 2.44, Ge40 2.44, Ge37 2.44", "H77": "Ge46 1.54"}, "hirshfeld_charges_e": {"Ge46": 0.05, "H77": -0.06}, "gap_eV": {"r²SCAN+rVV10": 1.49, "HSE06-D3(BJ)": 1.82}, "band_edges_from_the_vacuum_eV": {"r²SCAN+rVV10": {"highest_filled": -4.69, "lowest_empty": -3.2}, "HSE06-D3(BJ)": {"highest_filled": -4.87, "lowest_empty": -3.05}}, "dipole_e_Å": 0.0}, {"state": "the leaving gas", "is": "a molecule of SiHClF₂", "lengths_Å": {"Si72–Cl76": 2.02}, "stiff_vibrations_per_cm": [2332], "bonded_neighbours_Å": {"Si72": "H73 1.46, F74 1.58, F75 1.58, Cl76 2.02", "Cl76": "Si72 2.02"}, "hirshfeld_charges_e": {"Si72": 0.52, "Cl76": -0.09}, "homo_lumo_gap_eV": {"r²SCAN+rVV10": 8.76, "HSE06-D3(BJ)": 9.19}}]}, "structures": {"about": "Positions in Å of the reacting groups and the atoms that hold them, with the vacuum along +z. The minima and saddles are r²SCAN+rVV10's. The slab is periodic in its plane, so two bonded atoms may be printed a cell apart.", "the path's start": "Ge37 2.01 8.10 14.05; Ge39 4.02 4.62 14.05; Ge40 6.03 8.09 14.06; Ge46 4.02 6.93 14.82; Si72 3.98 6.89 17.19; H73 3.01 5.96 17.82; F74 5.42 6.56 17.77; F75 3.61 8.35 17.75; Cl76 0.51 9.05 18.67; H77 1.76 8.96 18.38", "the saddle": "Ge37 1.98 8.10 14.10; Ge39 4.01 4.57 14.08; Ge40 6.05 8.10 14.09; Ge46 4.01 6.91 14.78; Si72 4.62 6.67 17.39; H73 4.03 5.73 18.33; F74 5.88 5.83 16.82; F75 5.35 7.96 17.94; Cl76 2.39 7.92 17.77; H77 3.34 7.30 16.49", "the path's end": "Ge37 2.01 8.08 14.05; Ge39 4.01 4.62 14.07; Ge40 6.02 8.09 14.05; Ge46 4.01 6.94 14.82; Si72 4.04 5.99 19.19; H73 4.28 5.60 20.58; F74 4.57 4.85 18.23; F75 4.85 7.30 18.87; Cl76 2.08 6.30 18.83; H77 4.01 6.97 16.36"}, "run_times": ["relaxations with the learned potential PET-MAD and D3(BJ) (75 atoms): 23 s on 8 vCPUs (Intel Xeon).", "search for the step's paths with the learned potential PET-MAD and D3(BJ) (77 atoms): 2,010 s on 16 vCPUs (AMD EPYC).", "starts for a second search with the learned potential PET-MAD and D3(BJ) (77 atoms): 191 s on 8 vCPUs (AMD EPYC).", "searches for saddles and their ends with a learned potential, and not DFT (77 atoms): 71 s on one shared H100.", "single points on a second search's paths with the learned potential PET-MAD and D3(BJ) (77 atoms): 41 s on 4 vCPUs (Intel Xeon).", "search for the lowest product with the learned potential PET-MAD and D3(BJ) (77 atoms): 121 s on 16 vCPUs (AMD EPYC).", "first guesses at the step's saddles with the learned potential PET-MAD and D3(BJ) (77 atoms): 149 s on 16 vCPUs (AMD EPYC).", "relaxations with a learned potential, and not DFT (72 atoms): 14 s on one shared H100.", "checks of the proposed structures with the learned potential PET-MAD and D3(BJ) (77 atoms): 39 s on 8 vCPUs (AMD EPYC).", "single points of a molecule or a capped cluster in HSE06-D3(BJ), ωB97M-V, r²SCAN+rVV10, in a triple-zeta basis, in PySCF, 4 runs (2 to 17 atoms): 6 to 208 s each on 8 vCPUs (AMD EPYC, Intel Xeon).", "CCSD(T) of a molecule or a capped cluster in a triple-zeta basis, with MP2 in a quadruple-zeta one, in PySCF, 2 runs (14 to 17 atoms): 377 to 1,411 s each on 16 vCPUs (AMD EPYC).", "CCSD(T) of a molecule or a capped cluster in a triple-zeta basis, with MP2 in a quadruple-zeta one, in PySCF, 2 runs (2 to 5 atoms): 8 to 26 s each on 8 vCPUs (AMD EPYC).", "single points of a molecule or a capped cluster in HSE06-D3(BJ), ωB97M-V, r²SCAN+rVV10, in a triple-zeta basis, in PySCF, 3 runs (19 atoms): 153 to 166 s each on 16 vCPUs (Intel Xeon).", "CCSD(T) of a molecule or a capped cluster in a triple-zeta basis, with MP2 in a quadruple-zeta one, in PySCF, in which at least one calculation stopped for want of memory, 3 runs (19 atoms): 62 to 87 s each on 16 vCPUs (AMD EPYC, Intel Xeon).", "CCSD(T) of a molecule or a capped cluster in a triple-zeta basis, with MP2 in a quadruple-zeta one, in PySCF, 3 runs (19 atoms): 1,540 to 1,950 s each on 32 vCPUs (AMD EPYC, Intel Xeon)."]}